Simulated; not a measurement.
{"formula": "Cu2UO2(PO4)2", "space_group": "C2/m", "property": "magnetic ground state among collinear orders", "method": {"name": "r²SCAN", "program": "dft", "known_error": "On insulators without a U in our tests, it told rightly whether a magnet has a net moment or is an antiferromagnet in 124 of 135, missed measured ordered moments by 0.4 μB on average, and gave an order to 9 of 22 that really have none."}, "notes": ["The moments are spins alone, and a site's is that within a sphere whose radius is about 0.4 of its atom's shortest bond.", "The values with spin–orbit coupling rest on a further run, with no atom moved and the spins started along c. All the others leave it out."], "caution": "Some of these results are doubtful; see the notes after them.", "structure": {"cell": {"a": 14.124, "b": 5.775, "c": 5.036, "beta": 107.42}, "sites": [["Cu", "4e", 0.25, 0.25, 0], ["U", "2c", 0, 0, 0.5], ["P", "4i", 0.3502, 0, 0.5822], ["O", "4i", 0.0928, 0, 0.8365], ["O", "4i", 0.2796, 0, 0.276], ["O", "4i", 0.284, 0, 0.7806], ["O", "8j", 0.0878, 0.2815, 0.3671]], "relaxed_in": "r²SCAN", "starting_structure": "a calculated one from the Materials Project"}, "values": {"magnetic_order": "antiferromagnetic", "kind_of_order_is_decided_in_this_method": true, "net_moment_μB_per_formula_unit": 0.0, "site_moments_μB": {"Cu": [0.71, -0.71]}, "with_spin_orbit": {"sizes_of_spin_moments_μB": {"Cu": 0.71}}, "without_it_on_the_same_k_points": {"sizes_of_spin_moments_μB": {"Cu": 0.71}}, "list_of_orders": [{"order": "spins opposed in all of the Cu–Cu pairs at 2.88 Å, all at 5.04 Å and none at 7.07 Å", "energy_meV_per_magnetic_atom": -13.4}, {"order": "the ground state's order (spins opposed in all of the Cu–Cu pairs at 2.88 Å, all at 5.04 Å and all at 7.07 Å)", "energy_meV_per_magnetic_atom": -13.4}, {"order": "spins opposed in half of the Cu–Cu pairs at 2.88 Å, all at 5.04 Å and half at 7.07 Å", "energy_meV_per_magnetic_atom": -11.9}, {"order": "spins opposed in none of the Cu–Cu pairs at 2.88 Å, all at 5.04 Å and none at 7.07 Å", "energy_meV_per_magnetic_atom": -8.3}, {"order": "parallel spins", "energy_meV_per_magnetic_atom": 0}]}, "ground_state": {"method": "r²SCAN", "program": "dft", "energy_above_hull_meV_per_atom": 0}, "notes_on_the_results": {"notes": ["By their coarse meshes of k-points, the list's energies can be several meV off.", "Spins are opposed in all of the Cu–Cu pairs at 2.89 Å.", "This is the lowest state found from 11 collinear starts. The list's distances and energies, per Cu, are from rougher runs with fewer k-points, on the structure relaxed from parallel spins. With the two compared states relaxed and with the full k-points, this state lies 14.0 meV per Cu below parallel spins. The list leaves out further states, from −8.3 up.", "Without a U, the gap in r²SCAN of a compound with moments on an open d shell can be several times too narrow."]}}